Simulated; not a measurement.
{"formula": "Na6CeO5", "space_group": "I4mm", "property": "refractive index and optical absorption", "method": {"name": "r²SCAN by independent particles, moved to HSE06's gap, without excitons, local fields, phonons or spin–orbit coupling", "program": "dft", "known_error": "In our tests on 54 crystals with direct gaps over 1.2 eV, it missed the refractive index measured below the gap by 3% on average, while Abbe numbers were about a quarter too high, and absorption near the edge was often only half the measured."}, "notes": ["r²SCAN misplaces the f levels of Ce, so the transitions from or to them are unreliable.", "The onsets share the error of HSE06's gap. In our three tests on gaps that end in an empty f level, HSE06 without spin–orbit coupling lay 0 to 1.1 eV above the measured optical gap.", "Coordinates of k are in the reciprocal axes of the conventional cell.", "The remaining notes are on the crystal's structure and ground state.", "The gap in r²SCAN is typically 20 to 30% too narrow, by our tests."], "values": {"refractive_index_at_long_wavelengths": 1.74, "electronic_permittivity": 3.03, "refractive_index_at_589_nm": 1.78, "refractive_index_at_589_nm_by_polarisation": {"across c": 1.79, "along c": 1.77}, "birefringence_at_long_wavelengths": 0.025, "birefringence_at_589_nm": 0.025, "abbe_number": 22, "onset_of_direct_absorption_at_1_per_μm_eV": 4.22, "onset_above_band_gap_eV": 0.14, "onset_of_direct_absorption_at_10_per_μm_eV": 4.42, "direct_absorption_at_589_nm_per_μm": 0, "efficiency_of_an_ideal_solar_cell_0.5_μm_thick_by_direct_absorption_percent": 0.0}, "structure": {"cell": {"a": 7.877, "c": 5.467}, "sites": [["Na", "4b", 0, 0.5, 0], ["Na", "8c", 0.198, 0.198, 0.0981], ["Ce", "2a", 0, 0, 0.6581], ["O", "2a", 0, 0, 0.253], ["O", "8d", 0.2731, 0, 0.7565]], "relaxed_in": "r²SCAN", "starting_structure": "a calculated one, made by putting other elements into a structure from the Materials Project or the Crystallography Open Database and relaxing it with the learned potential PET-OMat"}, "ground_state": {"method": "r²SCAN", "program": "dft", "energy_above_hull_meV_per_atom": 5, "magnetic_order": "none"}, "notes_on_the_results": {"notes": ["Every transition is moved up by 1.40 eV, which makes the least direct gap 4.08 eV, as in HSE06. That is also its band gap.", "The transition across r²SCAN's least direct gap, at the zone-boundary point k = (0.5, 0, 0.5), is forbidden or nearly so: its Kane energy 2|p|²/m is under 0.01 eV. No transition at that point up to 3.0 eV higher has a mean Kane energy of 1 eV.", "The polarisations' onsets lie close together: their spread, from where one reaches 1 per μm to where all do, is 0.04 eV.", "Up to 11 eV, the mean ε₂, smoothed by 0.1 eV, has 5 peaks, of which the lowest in energy and the most prominent are 2.7 at 4.9 eV, 2.1 at 6.0 eV, 2.1 at 6.5 eV and 4.0 at 9.8 eV."]}, "run_times": {"this_property": ["HSE06 single point with band energies (12 atoms, 81 k-points, bands at 5 k-points): 48 s on 16 vCPUs (Intel Xeon 6975P-C).", "r²SCAN single point with independent-particle optics (12 atoms, 96 k-points, 48-point k-mesh for the optics, 97 bands, k·p interpolation between the k-points): 30 s on 4 vCPUs (AMD EPYC).", "r²SCAN single point with independent-particle optics (12 atoms, 96 k-points, 1 k-point for the optics, 32 empty bands): 21 s on 4 vCPUs (Intel Xeon).", "Together these used 16 vCPU-minutes."]}}